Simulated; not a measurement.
{"formula": "La4Sb2N2S", "space_group": "C2/m", "property": "Mössbauer parameters", "of": {"nucleus": "121Sb"}, "method": {"name": "r²SCAN+rVV10", "program": "dft", "known_error": "In our tests its isomer shifts missed 16 measured ones by 0.5 mm/s on average, and its quadrupole couplings missed 83 measured ones of various elements, three of them Sb's, by 10% in the median."}, "notes": ["The parameters are for atoms at rest. Velocities are for the γ ray of 37.13 keV. The coupling is eQVzz, for the ground level's tabulated quadrupole moment Q of −543 mb (Stone, IAEA, INDC(NDS)-0833, 2021).", "The isomer shift is against InSb, from the density at the nucleus by a straight line that is fitted to the measured shifts of 16 sites. In our tests that line put InSb itself at +0.47 mm/s, and not at zero. How well it ranks similar crystals hasn't been tested.", "Spin–orbit coupling is left out, which can move the gradients at and beside Sb. In our tests it moved some heavy elements' by next to nothing, and Bi's in Bi₂Se₃ by over half."], "caution": "The crystal's structure or ground state is in some doubt; see the notes after the results.", "structure": {"cell": {"a": 14.98, "b": 4.398, "c": 8.056, "beta": 112.95}, "sites": [["La", "4i", 0.2175, 0, 0.1474], ["La", "4i", 0.4792, 0, 0.2213], ["Sb", "4i", 0.1047, 0, 0.5513], ["N", "4i", 0.3268, 0, 0.005], ["S", "2a", 0, 0, 0]], "relaxed_in": "r²SCAN+rVV10", "starting_structure": "a calculated one from the Alexandria database"}, "values": {"sites": {"Sb": {"isomer_shift_mm_per_s": 0.29, "quadrupole_coupling_mm_per_s": -20.64, "Vzz_1e21_V_per_m2": 47.1, "asymmetry": 0.06, "Vzz_axis": "towards a neighbouring Sb"}}}, "ground_state": {"method": "r²SCAN+rVV10", "program": "dft", "energy_above_hull_meV_per_atom": 26, "magnetic_order": "none"}, "notes_on_the_results": {"notes": ["By Löwdin's projections, Sb's valence shell holds 1.63 s and 3.75 p electrons, of which the p orbital along the axis of Vzz holds 0.94 electrons, and the two across it 1.41 each on average. These counts move charge from anions to cations, so they compare only between sites with like neighbours, and to about 0.03 electron. In our tests such counts followed large changes of a gradient, but not always those of about 10%. In a few test crystals an s electron was worth about −19 mm/s of shift, and a p electron +1.", "The remaining notes are on the crystal's structure and ground state.", "The ground state's bands, in r²SCAN+rVV10, touch or overlap only slightly, and that functional can close a real gap."]}, "run_times": {"this_property": ["r²SCAN+rVV10 single point with electric field gradients, 2 runs (9 atoms): 20 s (864 k-points) and 32 s (1,600 k-points) on 16 vCPUs (AMD EPYC).", "r²SCAN+rVV10 single point (9 atoms, 432 k-points): 17 s on 16 vCPUs (AMD EPYC).", "Together these used 18 vCPU-minutes."]}}